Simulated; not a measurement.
{"material": "amorphous SiO₂/largely crystalline HfO₂ with an oxide layer of Pm, at 3.6×10¹⁴ cations/cm²", "family": "thinner and thicker dipole layers between amorphous silica and largely crystalline hafnia", "design": {"dopant": "Pm", "codopant": null, "share": 50, "cations": 4}, "added_cations_1e14_per_cm2": {"Pm": 3.63}, "method": "Learned potentials made this structure. NEP89 quenched the two films, and PET-MAD relaxed them, and then, with every mass set to 25 u, melted the middle of the stack at 5000 K, held it at 3200 K for 4.5 ps, cooled it to 1400 K in 9 ps and then to 100 K, and relaxed it. r²SCAN in our DFT code at 500 eV (PAW, Γ point, dipole correction) then relaxed it for up to 12 steps, towards 0.12 eV/Å. Atoms tagged 0 stayed where the potentials put them, and those tagged 2 moved as one body. The undoped stacks' and crystalline oxides' values were calculated beforehand in our DFT code, with the same PAW files. A threshold shift is the vacuum step of a blank, which is the same stack with a layer of HfO₂, less this stack's. The learned potential is poor for open 4f shells, so it melted La in place of Pm, and only the DFT relaxation tells the two apart. There Pm is trivalent, with its 4f electrons held in the core, so their levels are left out of the gap. The blank's layer has as many cations as this one. What HSE06 adds to the blank is taken from a blank with eight. No cell was tested for whether bonds still join the silica to the hafnia.", "check_against_measurements": "At this dose the method failed its check. With La, Al and Y, mean shifts from the blank were 0.165 V off, where predicting no shift gives 0.166, though the three came out in the measured order. From the stack with no layer, which wasn't the check's zero, they were 0.05 V off. The measured values were interpolated or scaled from other doses, and the other elements and quantities are unchecked at this one. No measured shift was compared for Pm.", "limits": "There is no silicon channel, gate metal or fixed charge, and the layer was put at the interface by hand. The potentials have no explicit long-range electrostatics. PET-MAD's energies favour large dipoles more than r²SCAN's do, so it probably exaggerates differences between layers. The slab's free faces can set its gap. The melt's height is fixed by an assumed volume for each oxide, which the added thickness mostly repeats.", "note": "This is one small glass. Its step scatters from glass to glass by 0.6 to 1.2 V, depending on the layer, so only the mean of many is a prediction. A state's shares are as our DFT code divides it among the atoms, and another division would give other shares.", "caution": "Some of these results are doubtful; see the notes after them.", "zero_of_the_shifts": "The blank only adds HfO₂ to HfO₂, which should shift nothing, yet its vacuum step lies 0.21 ± 0.05 V from that of the stack with no layer, for an unknown cause. So the zero of these shifts is unsure by about that much, and those from the blank were mostly more negative than the measured ones.", "threshold_shift_of_all_cells_V": {"mean": -0.421, "standard_error": 0.082, "cells": 128, "mean_from_the_stack_with_no_layer": -0.207}, "r2SCAN": {"vacuum_step_hafnia_less_silica_eV": -1.177, "slab_gap_eV": 4.37, "highest_filled_state_shares": {"O": 0.94, "Si": 0.0, "Hf": 0.05, "Pm": 0.01}, "lowest_empty_state_shares": {"O": 0.39, "Si": 0.0, "Hf": 0.57, "Pm": 0.04}, "threshold_shift_V": -0.197, "largest_force_left_eV_per_angstrom": 0.085, "dopants": {"Pm": {"effective_coordination_number": 5.49, "oxygen_bond_angstrom": 2.393, "share_of_its_oxygens_on_Si": 0.57, "share_of_its_oxygens_on_Hf": 0.57}}, "Si_O_Si_bridges": 41, "oxygens_on_one_Si": 14, "O_O_bonds": 0}, "structure_from_the_learned_potentials": {"cell_angstrom": [10.5, 10.5, 28.0], "elements": "O O O O Si O Si O O O O O Si O O Si Si Si O Si Si O O O Si O Si O O Si O O O Si O O O O O Si Si O O Si O O O O O Si Si O O O O O O Si Si O Si O O O Si Si O O Si O O Si O Hf Hf O O O O O O O O O O O O Hf O O Hf Hf O O O Hf Hf O O Hf O Hf Hf O Hf Hf Hf Hf O O Hf O Hf O O O O O O O O O O Hf O O O O Hf Hf Hf Hf O O O O Hf O Hf O O Hf O O O O Pm O O Pm Pm Pm O O", "tags": "0100111100100001010001101111000100100000111011001000101111110001101011012121122222111221122212221112111211211122221211112111212221121222222121111111111111", "positions_angstrom": [[7.958, 3.794, 7.654], [6.22, 8.633, 10.073], [5.118, 6.359, 5.354], [9.864, 5.05, 6.103], [2.996, 9.427, 9.709], [0.904, 3.11, 9.952], [4.355, 4.044, 10.188], [5.825, 9.619, 12.627], [9.252, 0.925, 7.805], [0.346, 1.408, 5.672], [9.39, 5.992, 12.719], [6.62, 9.999, 7.668], [1.799, 3.466, 8.616], [5.679, 4.941, 7.443], [5.818, 0.955, 5.495], [2.688, 6.675, 14.328], [1.825, 1.175, 6.35], [6.267, 8.388, 11.682], [1.164, 7.209, 6.561], [4.845, 2.131, 6.046], [5.746, 4.946, 5.81], [5.906, 3.737, 9.693], [6.437, 1.837, 11.889], [1.703, 10.051, 6.355], [10.447, 2.027, 10.667], [5.315, 7.136, 12.066], [8.881, 7.009, 11.629], [8.932, 2.606, 10.855], [5.318, 7.782, 7.683], [0.31, 5.913, 7.135], [3.46, 8.271, 6.009], [3.846, 3.258, 11.505], [8.858, 8.914, 8.834], [5.643, 9.071, 8.617], [3.296, 8.108, 10.672], [2.117, 8.838, 8.434], [7.311, 4.863, 5.345], [4.976, 3.59, 5.294], [1.847, 2.175, 7.638], [2.095, 8.552, 6.836], [9.268, 7.449, 9.377], [9.839, 0.574, 14.632], [7.712, 0.502, 9.964], [9.296, 1.217, 6.176], [2.366, 9.876, 15.495], [3.334, 3.68, 8.988], [4.357, 10.012, 8.935], [9.771, 6.56, 8.16], [8.134, 6.569, 10.207], [6.4, 3.652, 8.127], [5.002, 7.804, 6.083], [8.697, 2.614, 5.6], [10.139, 7.684, 10.763], [8.28, 0.032, 5.626], [10.31, 0.534, 10.023], [0.483, 1.863, 12.259], [4.064, 5.619, 10.422], [9.013, 0.02, 9.113], [10.228, 0.583, 13.043], [2.86, 6.257, 12.689], [6.719, 10.214, 6.03], [3.318, 1.574, 5.772], [5.481, 2.404, 7.556], [0.663, 9.799, 12.987], [4.886, 2.174, 15.225], [8.514, 4.124, 6.157], [2.668, 0.135, 10.692], [6.064, 8.851, 5.406], [7.827, 1.456, 11.285], [7.799, 8.105, 12.245], [1.253, 4.799, 7.867], [3.851, 6.815, 11.454], [6.303, 2.387, 20.883], [9.727, 2.449, 18.324], [7.767, 2.385, 22.275], [5.129, 7.553, 18.998], [10.177, 4.272, 19.081], [1.049, 5.888, 20.886], [1.05, 9.392, 20.882], [1.052, 2.39, 20.892], [9.025, 9.4, 20.685], [3.814, 7.641, 22.642], [3.65, 2.458, 14.202], [5.131, 3.951, 19.004], [0.447, 2.994, 16.901], [6.62, 4.133, 22.705], [3.777, 9.402, 20.686], [4.262, 9.411, 15.443], [9.225, 8.266, 14.788], [3.812, 4.139, 22.652], [5.19, 7.636, 21.176], [7.772, 5.884, 22.274], [10.119, 0.595, 19.061], [1.375, 7.64, 22.695], [9.028, 2.388, 20.693], [5.184, 0.638, 21.175], [6.742, 6.742, 16.641], [10.352, 7.716, 19.108], [7.902, 2.523, 17.697], [10.434, 0.64, 21.177], [2.376, 6.596, 17.665], [0.522, 9.289, 14.989], [3.93, 5.762, 18.477], [6.625, 7.635, 22.701], [1.334, 4.77, 16.65], [9.169, 9.376, 18.436], [7.772, 9.389, 22.272], [5.83, 9.466, 18.426], [2.252, 0.873, 18.549], [0.378, 4.576, 14.675], [2.522, 5.888, 22.272], [6.299, 9.387, 20.886], [2.52, 2.389, 22.28], [9.06, 4.139, 22.649], [6.179, 3.134, 15.298], [1.368, 0.637, 22.704], [7.578, 5.166, 17.81], [4.555, 2.225, 16.84], [2.707, 4.045, 18.081], [7.742, 6.003, 15.187], [9.059, 0.637, 22.65], [0.029, 9.384, 16.985], [1.2, 7.313, 14.582], [9.22, 6.037, 18.567], [6.617, 0.638, 22.701], [5.132, 0.704, 19.11], [3.81, 0.64, 22.648], [1.371, 4.141, 22.706], [10.437, 7.64, 21.173], [6.339, 3.62, 17.295], [9.644, 6.217, 14.708], [10.436, 4.137, 21.181], [10.206, 5.977, 16.803], [9.027, 5.89, 20.689], [9.064, 7.641, 22.642], [3.779, 5.885, 20.689], [2.521, 9.392, 22.27], [3.777, 2.392, 20.694], [5.184, 4.134, 21.18], [2.761, 5.234, 15.091], [6.301, 5.883, 20.89], [3.567, 2.219, 18.609], [5.178, 5.533, 16.886], [5.264, 0.6, 14.801], [7.527, 10.238, 17.798], [8.693, 0.54, 12.406], [4.332, 1.024, 12.096], [7.924, 7.669, 18.097], [4.147, 9.487, 17.379], [2.034, 9.167, 18.352], [2.027, 3.807, 13.245], [7.588, 9.867, 14.421], [3.9, 7.653, 14.636], [6.178, 8.617, 16.037]]}, "structure_after_r2SCAN": {"cell_angstrom": [10.5, 10.5, 28.0], "elements": "O O O O Si O Si O O O O O Si O O Si Si Si O Si Si O O O Si O Si O O Si O O O Si O O O O O Si Si O O Si O O O O O Si Si O O O O O O Si Si O Si O O O Si Si O O Si O O Si O Hf Hf O O O O O O O O O O O O Hf O O Hf Hf O O O Hf Hf O O Hf O Hf Hf O Hf Hf Hf Hf O O Hf O Hf O O O O O O O O O O Hf O O O O Hf Hf Hf Hf O O O O Hf O Hf O O Hf O O O O Pm O O Pm Pm Pm O O", "tags": "0100111100100001010001101111000100100000111011001000101111110001101011012121122222111221122212221112111211211122221211112111212221121222222121111111111111", "positions_angstrom": [[7.958, 3.794, 7.654], [6.24, 8.644, 10.059], [5.118, 6.359, 5.354], [9.864, 5.05, 6.103], [3.01, 9.415, 9.717], [0.918, 3.128, 9.958], [4.368, 4.004, 10.135], [5.778, 9.558, 12.613], [9.252, 0.925, 7.805], [0.346, 1.408, 5.672], [9.371, 5.9, 12.605], [6.62, 9.999, 7.668], [1.799, 3.466, 8.616], [5.679, 4.941, 7.443], [5.818, 0.955, 5.495], [2.806, 6.558, 14.191], [1.825, 1.175, 6.35], [6.252, 8.351, 11.654], [1.164, 7.209, 6.561], [4.845, 2.131, 6.046], [5.746, 4.946, 5.81], [5.929, 3.716, 9.688], [6.436, 1.842, 11.837], [1.703, 10.051, 6.355], [10.449, 2.054, 10.671], [5.346, 7.054, 11.972], [8.856, 6.979, 11.592], [8.931, 2.624, 10.831], [5.318, 7.782, 7.683], [0.31, 5.913, 7.135], [3.46, 8.271, 6.009], [3.848, 3.21, 11.439], [8.858, 8.914, 8.834], [5.643, 9.071, 8.617], [3.307, 8.06, 10.626], [2.117, 8.838, 8.434], [7.311, 4.863, 5.345], [4.976, 3.59, 5.294], [1.847, 2.175, 7.638], [2.095, 8.552, 6.836], [9.259, 7.45, 9.366], [9.835, 0.47, 14.596], [7.729, 0.503, 9.951], [9.296, 1.217, 6.176], [2.513, 9.762, 15.275], [3.347, 3.644, 8.939], [4.357, 10.012, 8.935], [9.771, 6.56, 8.16], [8.104, 6.578, 10.168], [6.4, 3.652, 8.127], [5.002, 7.804, 6.083], [8.697, 2.614, 5.6], [10.117, 7.678, 10.756], [8.28, 0.032, 5.626], [10.328, 0.557, 10.022], [0.478, 1.919, 12.268], [4.095, 5.586, 10.293], [9.033, 0.021, 9.116], [10.231, 0.607, 13.017], [2.905, 6.12, 12.557], [6.719, 10.214, 6.03], [3.318, 1.574, 5.772], [5.481, 2.404, 7.556], [0.686, 9.845, 12.857], [5.055, 2.094, 15.043], [8.514, 4.124, 6.157], [2.737, 0.102, 10.742], [6.064, 8.851, 5.406], [7.834, 1.471, 11.258], [7.785, 8.085, 12.239], [1.253, 4.799, 7.867], [3.884, 6.749, 11.352], [6.53, 2.304, 20.64], [9.928, 2.361, 18.083], [7.995, 2.302, 22.032], [5.386, 7.451, 18.746], [10.405, 4.191, 18.823], [1.277, 5.805, 20.643], [1.277, 9.309, 20.639], [1.28, 2.308, 20.649], [9.253, 9.318, 20.442], [4.041, 7.558, 22.398], [3.789, 2.324, 14.025], [5.338, 3.866, 18.779], [0.678, 2.857, 16.665], [6.847, 4.05, 22.462], [4.004, 9.319, 20.443], [4.412, 9.304, 15.22], [9.353, 8.166, 14.611], [4.039, 4.056, 22.409], [5.417, 7.553, 20.933], [7.999, 5.801, 22.031], [10.31, 0.515, 18.822], [1.602, 7.557, 22.452], [9.255, 2.305, 20.45], [5.411, 0.555, 20.932], [6.89, 6.67, 16.49], [10.569, 7.64, 18.872], [8.124, 2.477, 17.417], [10.661, 0.558, 20.934], [2.586, 6.579, 17.461], [0.648, 9.196, 14.803], [4.11, 5.686, 18.254], [6.852, 7.552, 22.458], [1.485, 4.659, 16.48], [9.346, 9.298, 18.23], [8.0, 9.306, 22.028], [5.983, 9.394, 18.179], [2.444, 0.778, 18.338], [0.543, 4.507, 14.478], [2.749, 5.805, 22.028], [6.526, 9.304, 20.643], [2.748, 2.306, 22.037], [9.287, 4.056, 22.406], [6.323, 3.079, 15.077], [1.595, 0.554, 22.461], [7.719, 5.11, 17.676], [4.703, 2.18, 16.635], [2.879, 3.992, 17.913], [7.895, 5.872, 15.083], [9.286, 0.554, 22.407], [0.231, 9.291, 16.795], [1.332, 7.223, 14.435], [9.397, 5.963, 18.357], [6.844, 0.555, 22.458], [5.321, 0.634, 18.864], [4.037, 0.558, 22.405], [1.599, 4.059, 22.463], [10.664, 7.557, 20.93], [6.526, 3.56, 17.071], [9.781, 6.112, 14.556], [10.663, 4.054, 20.938], [10.381, 5.878, 16.611], [9.254, 5.807, 20.446], [9.291, 7.558, 22.399], [4.007, 5.802, 20.446], [2.748, 9.309, 22.027], [4.004, 2.31, 20.451], [5.411, 4.051, 20.937], [2.921, 5.11, 14.935], [6.528, 5.8, 20.646], [3.733, 2.139, 18.397], [5.343, 5.44, 16.659], [5.441, 0.526, 14.669], [7.704, 10.144, 17.567], [8.692, 0.561, 12.388], [4.415, 1.003, 12.064], [8.146, 7.594, 17.871], [4.279, 9.35, 17.159], [2.172, 9.099, 18.062], [2.22, 3.724, 13.139], [7.718, 9.735, 14.283], [4.028, 7.53, 14.461], [6.339, 8.545, 15.821]]}, "notes_on_the_results": {"known_limit": "Where our DFT code holds a lanthanide's 4f shell in the core, it uses pslibrary's PAW files with an added f projector. That projector was set by agreement with VASP, so a repeat in VASP isn't wholly independent. "}, "run_times": ["melt and quench of 2 cells with the learned potential PET-MAD, 64 runs (154 atoms): 2,827 to 5,290 s each on 4 vCPUs (AMD EPYC).", "r²SCAN relaxation in our DFT code, 128 runs (154 atoms): 116 to 854 s each on 16 vCPUs (AMD EPYC, Intel Xeon).", "HSE06 single point in our DFT code, 4 runs (154 atoms): 492 to 603 s each on 16 vCPUs (AMD EPYC)."]}